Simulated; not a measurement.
{"material": "amorphous Hf₀.₆La₀.₄O₁.₈ on monolayer MoTe₂", "family": "amorphous insulators on monolayer channels", "design": {"channel": "MoTe2", "host": "Hf", "guest": "La", "share": 0.4, "nitrogen": 0}, "what": "one cell of amorphous Hf₀.₆La₀.₄O₁.₈", "formula": "Hf21La14O63", "method": "Quenched from the melt with the learned potential PET-MAD, which also gave the vibrations, and relaxed with its cell in r²SCAN (our DFT code). The gap with vibrations is from one snapshot, so its difference from the gap at rest is noisy. A gap is at Γ. It passes over one filled level for every 20 anions, and up to as many empty ones that are spread over fewer than ten atoms. The optical permittivity is from r²SCAN in VASP.", "check_against_measurements": {"summary": "This method failed its check, against 20 barriers for holes by photoemission on MoS₂ and WS₂ of one or more layers. A change of insulator was 1.31 eV off (root mean square), where 0.5 was allowed and predicting no change gives 1.28. The values were 1.0 eV off, and the worst, one each of TiO₂ and ZnO, 2.5 eV. Three changes of channel on silica were 0.95 eV off, against 0.57. Six conduction edges by internal photoemission were from 0.4 eV too low to 1.4 eV too high. These figures are from before hydrogen was tethered to the anions in the melt. The channel's gap, which the barrier for electrons subtracts, is unchecked, as are the density, the permittivity and the bonds.", "properties": {}}, "caveats": ["By our own rule, a cell is partly crystallised if its cations' strongest Bragg peak is over half a perfect crystal's. Glassy ones have 0.15 to 0.4 of it, and some lie between.", "The hybrid's gaps of these glasses can miss those of real films by about 2 eV either way. Silica's is 9.9 eV against a measured 8.9 (Afanas'ev and Stesmans, 2000)."], "quench_ps": 14.1, "partly_crystallised": false, "density_g_cm3": 7.755, "optical_permittivity_zz": 4.044, "gap_ev": {"r2scan": 4.482, "hse06": 5.529, "dielectric_dependent_pbe0": 6.25, "dielectric_dependent_pbe0_with_vibrations": 6.001}, "cations": {"Hf": {"anions_around": 6.048, "median_bond_angstrom": 2.079}, "La": {"anions_around": 7.214, "median_bond_angstrom": 2.507}}, "largest_force_left_ev_angstrom": 0.045, "structure_from_learned_potential": {"lattice_angstrom": [[11.282, 0.0, 0.0], [0.0, 11.282, 0.0], [0.0, 0.0, 11.282]], "sites_fractional": [["O", 0.0837, 0.1273, 0.4739], ["Hf", 0.9065, 0.379, 0.299], ["Hf", 0.5112, 0.34, 0.6832], ["Hf", 0.6207, 0.4248, 0.1863], ["O", 0.2573, 0.2148, 0.3172], ["O", 0.0296, 0.1664, 0.0521], ["O", 0.9196, 0.2795, 0.4437], ["Hf", 0.1853, 0.9562, 0.9078], ["Hf", 0.9928, 0.578, 0.5459], ["La", 0.6762, 0.5946, 0.4844], ["O", 0.2544, 0.2573, 0.5736], ["O", 0.6771, 0.9654, 0.7926], ["Hf", 0.1325, 0.3008, 0.4509], ["La", 0.4939, 0.8013, 0.79], ["O", 0.5669, 0.3437, 0.04], ["O", 0.9995, 0.3138, 0.8616], ["O", 0.2605, 0.4433, 0.4105], ["O", 0.5081, 0.9381, 0.6175], ["Hf", 0.2169, 0.8104, 0.1848], ["O", 0.2052, 0.8016, 0.361], ["La", 0.0936, 0.6572, 0.9469], ["Hf", 0.1799, 0.1692, 0.1662], ["O", 0.1793, 0.9202, 0.6077], ["O", 0.8804, 0.8233, 0.242], ["O", 0.1289, 0.0027, 0.2415], ["La", 0.4319, 0.215, 0.4025], ["O", 0.2613, 0.0477, 0.0479], ["O", 0.4691, 0.6334, 0.4358], ["O", 0.0231, 0.6887, 0.7064], ["Hf", 0.6671, 0.2693, 0.9121], ["O", 0.9701, 0.4568, 0.1241], ["O", 0.874, 0.6951, 0.4701], ["La", 0.5014, 0.7127, 0.1294], ["O", 0.7082, 0.0427, 0.1415], ["O", 0.1699, 0.6305, 0.5382], ["O", 0.2219, 0.7922, 0.8377], ["Hf", 0.9074, 0.0869, 0.5024], ["O", 0.9192, 0.1424, 0.6773], ["O", 0.5459, 0.8606, 0.9882], ["O", 0.6148, 0.4052, 0.5595], ["O", 0.8461, 0.0411, 0.3349], ["La", 0.8135, 0.3293, 0.6295], ["O", 0.6601, 0.2169, 0.7407], ["O", 0.011, 0.5078, 0.3734], ["O", 0.5135, 0.6247, 0.9292], ["Hf", 0.6923, 0.5688, 0.9022], ["O", 0.3598, 0.9989, 0.846], ["O", 0.9847, 0.9221, 0.4721], ["Hf", 0.9803, 0.1331, 0.8393], ["O", 0.8179, 0.1644, 0.9378], ["O", 0.0791, 0.6699, 0.1661], ["La", 0.9258, 0.984, 0.1297], ["O", 0.5978, 0.284, 0.2942], ["O", 0.8632, 0.6454, 0.9317], ["O", 0.3877, 0.274, 0.8246], ["O", 0.8365, 0.5214, 0.61], ["O", 0.5989, 0.4241, 0.8197], ["O", 0.2952, 0.664, 0.102], ["Hf", 0.1537, 0.9624, 0.4197], ["O", 0.3868, 0.8559, 0.2146], ["O", 0.679, 0.6918, 0.7687], ["O", 0.56, 0.049, 0.3607], ["O", 0.4675, 0.5016, 0.1871], ["O", 0.68, 0.5779, 0.0861], ["Hf", 0.8243, 0.8505, 0.4074], ["La", 0.4597, 0.8638, 0.4154], ["Hf", 0.6956, 0.1309, 0.2935], ["La", 0.866, 0.6451, 0.1564], ["O", 0.5546, 0.1282, 0.9604], ["Hf", 0.1867, 0.7601, 0.6641], ["La", 0.3971, 0.4619, 0.9756], ["O", 0.1635, 0.1306, 0.8221], ["Hf", 0.3375, 0.5643, 0.5247], ["O", 0.6599, 0.7848, 0.3817], ["Hf", 0.3797, 0.1485, 0.952], ["O", 0.7327, 0.1617, 0.5068], ["Hf", 0.6425, 0.0547, 0.6336], ["O", 0.4927, 0.1779, 0.6008], ["O", 0.8143, 0.8839, 0.9841], ["Hf", 0.9207, 0.3166, 0.028], ["O", 0.0721, 0.3041, 0.2592], ["O", 0.3775, 0.4571, 0.6585], ["O", 0.3581, 0.7141, 0.6418], ["O", 0.7591, 0.4931, 0.3014], ["O", 0.7782, 0.9471, 0.5664], ["O", 0.2958, 0.2723, 0.0641], ["La", 0.1768, 0.5058, 0.2304], ["O", 0.7861, 0.4028, 0.944], ["O", 0.0602, 0.407, 0.5915], ["O", 0.0099, 0.9577, 0.8538], ["La", 0.1824, 0.3546, 0.755], ["La", 0.8471, 0.8137, 0.7834], ["Hf", 0.6668, 0.9804, 0.9768], ["O", 0.2076, 0.5008, 0.8992], ["O", 0.8143, 0.2758, 0.1791], ["O", 0.3237, 0.0211, 0.4492], ["O", 0.1145, 0.8606, 0.0412], ["La", 0.3154, 0.074, 0.6517]]}, "structure_after_r2scan": {"lattice_angstrom": [[11.232, 0.065, -0.022], [0.065, 11.412, 0.001], [-0.022, 0.001, 11.195]], "sites_fractional": [["O", 0.0812, 0.13, 0.4734], ["Hf", 0.9046, 0.3793, 0.3], ["Hf", 0.5122, 0.3403, 0.6833], ["Hf", 0.6261, 0.4206, 0.1898], ["O", 0.2518, 0.2142, 0.3142], ["O", 0.0265, 0.171, 0.0496], ["O", 0.9124, 0.2786, 0.4416], ["Hf", 0.1885, 0.9507, 0.9069], ["Hf", 0.994, 0.5767, 0.5474], ["La", 0.6771, 0.597, 0.4923], ["O", 0.2546, 0.2579, 0.5694], ["O", 0.672, 0.9674, 0.7966], ["Hf", 0.1303, 0.3014, 0.4484], ["La", 0.4917, 0.8027, 0.7923], ["O", 0.573, 0.3394, 0.0445], ["O", 0.0011, 0.3135, 0.8524], ["O", 0.262, 0.4407, 0.4062], ["O", 0.5066, 0.9409, 0.6192], ["Hf", 0.2143, 0.8037, 0.1897], ["O", 0.2099, 0.8063, 0.3698], ["La", 0.0962, 0.6551, 0.9439], ["Hf", 0.1769, 0.1676, 0.1617], ["O", 0.1814, 0.9217, 0.6101], ["O", 0.8716, 0.8249, 0.2415], ["O", 0.1251, 0.0027, 0.2402], ["La", 0.4258, 0.2182, 0.4024], ["O", 0.2596, 0.0461, 0.0471], ["O", 0.47, 0.6284, 0.427], ["O", 0.0263, 0.6903, 0.7079], ["Hf", 0.669, 0.2666, 0.9138], ["O", 0.982, 0.465, 0.1101], ["O", 0.8782, 0.694, 0.4682], ["La", 0.5001, 0.7045, 0.1321], ["O", 0.7066, 0.0527, 0.1425], ["O", 0.1705, 0.6266, 0.5384], ["O", 0.2286, 0.7883, 0.8344], ["Hf", 0.9067, 0.086, 0.5048], ["O", 0.9207, 0.1419, 0.679], ["O", 0.5477, 0.8574, 0.9949], ["O", 0.6199, 0.4075, 0.5649], ["O", 0.8449, 0.0393, 0.336], ["La", 0.8182, 0.3308, 0.6349], ["O", 0.6605, 0.2184, 0.7405], ["O", 0.011, 0.5032, 0.373], ["O", 0.5154, 0.6261, 0.929], ["Hf", 0.6944, 0.5689, 0.9002], ["O", 0.3625, 0.9937, 0.8457], ["O", 0.9854, 0.9234, 0.475], ["Hf", 0.9841, 0.1333, 0.8422], ["O", 0.8214, 0.1675, 0.9359], ["O", 0.08, 0.6719, 0.1774], ["La", 0.9208, 0.9878, 0.1321], ["O", 0.5989, 0.2824, 0.2996], ["O", 0.8612, 0.6499, 0.933], ["O", 0.3853, 0.2725, 0.8204], ["O", 0.8398, 0.5233, 0.6174], ["O", 0.5886, 0.4224, 0.8264], ["O", 0.2928, 0.6576, 0.1039], ["Hf", 0.1529, 0.9668, 0.4195], ["O", 0.3856, 0.8472, 0.2161], ["O", 0.6783, 0.6921, 0.7644], ["O", 0.5539, 0.0466, 0.3624], ["O", 0.4689, 0.4958, 0.1837], ["O", 0.6844, 0.5704, 0.0856], ["Hf", 0.8251, 0.8498, 0.4114], ["La", 0.4537, 0.8602, 0.4208], ["Hf", 0.6889, 0.1275, 0.3043], ["La", 0.8684, 0.6447, 0.1624], ["O", 0.55, 0.1293, 0.9577], ["Hf", 0.1892, 0.7609, 0.6597], ["La", 0.4046, 0.4585, 0.9728], ["O", 0.1701, 0.1301, 0.827], ["Hf", 0.339, 0.563, 0.5193], ["O", 0.6587, 0.7882, 0.3966], ["Hf", 0.3736, 0.1475, 0.9475], ["O", 0.7304, 0.1583, 0.5058], ["Hf", 0.6409, 0.0553, 0.6356], ["O", 0.4929, 0.1796, 0.5997], ["O", 0.8135, 0.891, 0.9842], ["Hf", 0.924, 0.3268, 0.0202], ["O", 0.0665, 0.3033, 0.254], ["O", 0.3776, 0.4566, 0.6533], ["O", 0.362, 0.7171, 0.6307], ["O", 0.7585, 0.4964, 0.3079], ["O", 0.7797, 0.9477, 0.5722], ["O", 0.2934, 0.2696, 0.0621], ["La", 0.18, 0.4999, 0.2217], ["O", 0.7897, 0.4039, 0.9233], ["O", 0.0573, 0.4044, 0.5902], ["O", 0.0133, 0.9591, 0.8541], ["La", 0.184, 0.3543, 0.7537], ["La", 0.8448, 0.8169, 0.7868], ["Hf", 0.6606, 0.9813, 0.9813], ["O", 0.2102, 0.4993, 0.8991], ["O", 0.8087, 0.3014, 0.1651], ["O", 0.3215, 0.0244, 0.4482], ["O", 0.1201, 0.8549, 0.0403], ["La", 0.316, 0.0749, 0.6514]]}, "run_times": ["r²SCAN and HSE06 on the channel in our DFT code, 2 runs (3 to 12 atoms): 17 to 235 s each on 16 vCPUs (AMD EPYC, Intel Xeon).", "melt, quench and vibrations of the glass with PET-MAD, 6 runs (98 atoms): 1,473 to 1,861 s each on 4 vCPUs (AMD EPYC).", "r²SCAN relaxation of the glass in our DFT code, 6 runs (98 atoms): 194 to 507 s each on 16 vCPUs (AMD EPYC, Intel Xeon).", "levels of the glass in our DFT code, once with HSE06 and twice with dielectric-dependent PBE0, 6 runs (98 atoms): 481 to 1,260 s each on 16 vCPUs (AMD EPYC, Intel Xeon).", "melt and quench of the film with PET-MAD, 16 runs (138 atoms): 2,335 to 3,879 s each on 4 vCPUs (AMD EPYC).", "relaxation of the sheet on the film with PET-MAD and D3, 16 runs (174 atoms): 405 to 807 s each on 4 vCPUs (AMD EPYC).", "r²SCAN+rVV10 relaxation of the stack in our DFT code, 16 runs (174 atoms): 125 to 255 s each on 16 vCPUs (AMD EPYC, Intel Xeon)."]}